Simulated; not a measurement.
{"formula": "Sc3Se", "space_group": "I-4", "property": "electric field gradients and quadrupole couplings", "method": {"name": "r²SCAN", "program": "dft", "known_error": "In our tests on 74 crystals, none a known magnet or with a U, 83 quadrupole couplings lay typically 10% from the measured ones, but small ones can be far off, and in four salts with nearly degenerate d orbitals Fe's Mössbauer splittings were mostly 1.6 to 3 times too large."}, "notes": ["The gradients are for atoms at rest. Vzz is the tensor's principal value of largest size. A coupling is the size of eQVzz/h, for the isotope's tabulated quadrupole moment Q (Stone, IAEA, INDC(NDS)-0833, 2021). A site's number counts its element's sites in the structure's order.", "The gradients are those of the magnetic state, whose order, uneven filling of the orbitals or slight distortion can give a site a gradient or an asymmetry that the structure's symmetry forbids. Where it makes a site's atoms differ, the largest is given. An NQR line leaves out the hyperfine field of that order, which would split it."], "caution": "Some of these results are doubtful; see the notes after them.", "structure": {"cell": {"a": 11.178, "c": 5.433}, "sites": [["Sc", "8g", 0.0333, 0.1377, 0.225], ["Sc", "8g", 0.083, 0.6065, 0.0104], ["Sc", "8g", 0.1762, 0.7151, 0.5044], ["Se", "8g", 0.0458, 0.1984, 0.7193]], "relaxed_in": "r²SCAN", "starting_structure": "a calculated one from the Alexandria database"}, "values": {"sites": {"Sc1": {"Vzz_1e21_V_per_m2": -3.11, "asymmetry": 0.09, "Vzz_axis": "at 58° to its shortest bond (to Se)", "isotope": "45Sc", "quadrupole_coupling_size_MHz": 16.6, "highest_NQR_line_MHz": 3.54}, "Sc2": {"Vzz_1e21_V_per_m2": 1.8, "asymmetry": 0.88, "Vzz_axis": "at 90° to its shortest bond (to Se)", "isotope": "45Sc", "quadrupole_coupling_size_MHz": 9.57, "highest_NQR_line_MHz": 1.88}, "Sc3": {"Vzz_1e21_V_per_m2": 2.3, "asymmetry": 0.93, "Vzz_axis": "at 15° to its shortest bond (to Se)", "isotope": "45Sc", "quadrupole_coupling_size_MHz": 12.2, "highest_NQR_line_MHz": 2.38}, "Se": {"Vzz_1e21_V_per_m2": 2.32, "asymmetry": 0.59}}}, "ground_state": {"method": "r²SCAN", "program": "dft", "energy_above_hull_meV_per_atom": 91, "magnetic_order": "ferromagnetic"}, "notes_on_the_results": {"notes": ["At Se, a coarser mesh of k-points may change the gradient by up to a quarter, or by 0.04 × 10²¹ V/m² where it is small.", "Where the asymmetry is near 1, Vzz's sign and axis say little.", "The remaining notes are on the crystal's structure and ground state.", "Another structure of this formula, one from Alexandria in space group Cmcm, lies 66 meV per atom below the crystal.", "DFT often gives a metal weak moments that the real one lacks, so this one's may not be real."]}, "run_times": {"this_property": ["r²SCAN single point with electric field gradients, 2 runs (16 atoms, spin-polarised): 74 s (320 k-points) and 3.0 min (648 k-points) on 16 vCPUs (AMD EPYC)."]}}